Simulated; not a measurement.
{"formula": "RuP3O9", "space_group": "C2/c", "property": "infrared spectrum", "method": {"name": "r²SCAN, from the harmonic vibrations at Γ and the Born charges, with those charges from Berry phases, and with the electronic permittivity in HSE06", "program": "dft", "known_error": "In our tests of r²SCAN on 200 measured infrared and Raman lines of 41 crystals, half of the frequencies were within 1.6% and nine in ten within 7%, soft ones worst, but no intensity was compared with a measurement; none of those tests was on a magnet."}, "notes": ["In our tests HSE06's electronic permittivity was 5% below the measured one in MnO, and 7 to 25% below PBEsol+U's in four oxides.", "By symmetry, the optical modes are 16Ag + 17Bg, seen in Raman spectra alone; and 21Au + 21Bu, seen in infrared spectra alone.", "Only a few kinds of bond are examined in naming a mode's motion, so it may also stretch others.", "The lines are at their harmonic, transverse frequencies, and a negative one is imaginary. Stability away from Γ wasn't calculated. Intensities are areas, averaged over directions and for a mole of the formula as it's written. A relative one has the largest as 100, and is null where symmetry forbids the line. Brackets give the direction of the field that is absorbed. Only the main shares of the kinetic energy are given.", "The remaining notes are on the crystal's structure and ground state.", "A real form can lie above another if it is made at high pressure or temperature. DFT can also misrank two forms, as r²SCAN puts rutile above anatase, and hcp Co above bcc.", "r²SCAN can choose the wrong magnetic order, or give one to a crystal that really has none."], "caution": "Some of these results are doubtful; see the notes after them.", "values": {"infrared_active_lines": 42, "strongest_line_cm-1": null, "as_calculated_for_the_unstable_structure": {"strongest_line_cm-1": 1012, "its_intensity_km_per_mol": 2463, "total_intensity_km_per_mol": 13820, "highest_polar_longitudinal_frequency_cm-1": 1307, "lines": [{"frequency_cm-1": -49, "symmetry": "Bu (⊥ b)", "relative_intensity": 0, "raman_active": false, "kinetic_energy": "O 91%"}, {"frequency_cm-1": 46, "symmetry": "Au (∥ b)", "relative_intensity": 0, "raman_active": false, "kinetic_energy": "O 93%"}, {"frequency_cm-1": 91, "symmetry": "Bg", "relative_intensity": null, "raman_active": true, "kinetic_energy": "O 86%"}, {"frequency_cm-1": 108, "symmetry": "Bu (⊥ b)", "relative_intensity": 0, "raman_active": false, "kinetic_energy": "O 78%, Ru 17%"}, {"frequency_cm-1": 113, "symmetry": "Au (∥ b)", "relative_intensity": 0, "raman_active": false, "kinetic_energy": "O 74%, Ru 20%"}, {"frequency_cm-1": 143, "symmetry": "Au (∥ b)", "relative_intensity": 0, "raman_active": false, "kinetic_energy": "O 53%, P 30%, Ru 17%"}, {"frequency_cm-1": 145, "symmetry": "Bg", "relative_intensity": null, "raman_active": true, "kinetic_energy": "O 79%, P 21%"}, {"frequency_cm-1": 147, "symmetry": "Bu (⊥ b)", "relative_intensity": 0, "raman_active": false, "kinetic_energy": "O 69%, P 25%"}, {"frequency_cm-1": 175, "symmetry": "Ag", "relative_intensity": null, "raman_active": true, "kinetic_energy": "O 89%"}, {"frequency_cm-1": 177, "symmetry": "Bu (⊥ b)", "relative_intensity": 0, "raman_active": false, "kinetic_energy": "O 65%, Ru 29%"}, {"frequency_cm-1": 186, "symmetry": "Bu (⊥ b)", "relative_intensity": 0, "raman_active": false, "kinetic_energy": "O 76%, P 18%"}, {"frequency_cm-1": 196, "symmetry": "Bg", "relative_intensity": null, "raman_active": true, "kinetic_energy": "O 83%, P 17%"}, {"frequency_cm-1": 203, "symmetry": "Au (∥ b)", "relative_intensity": 0, "raman_active": false, "kinetic_energy": "Ru 62%, O 26%"}, {"frequency_cm-1": 204, "symmetry": "Ag", "relative_intensity": null, "raman_active": true, "kinetic_energy": "O 83%, P 17%"}, {"frequency_cm-1": 216, "symmetry": "Au (∥ b)", "relative_intensity": 0, "raman_active": false, "kinetic_energy": "O 45%, Ru 45%"}, {"frequency_cm-1": 224, "symmetry": "Bg", "relative_intensity": null, "raman_active": true, "kinetic_energy": "O 81%, P 19%"}, {"frequency_cm-1": 228, "symmetry": "Bu (⊥ b)", "relative_intensity": 0, "raman_active": false, "kinetic_energy": "Ru 56%, O 33%"}, {"frequency_cm-1": 266, "symmetry": "Bg", "relative_intensity": null, "raman_active": true, "kinetic_energy": "O 79%, P 21%"}, {"frequency_cm-1": 273, "symmetry": "Ag", "relative_intensity": null, "raman_active": true, "kinetic_energy": "O 96%"}, {"frequency_cm-1": 287, "symmetry": "Au (∥ b)", "relative_intensity": 0, "raman_active": false, "kinetic_energy": "O 69%, P 18%"}, {"frequency_cm-1": 288, "symmetry": "Bu (⊥ b)", "relative_intensity": 7, "raman_active": false, "kinetic_energy": "O 45%, Ru 43%"}, {"frequency_cm-1": 290, "symmetry": "Ag", "relative_intensity": null, "raman_active": true, "kinetic_energy": "O 74%, P 26%"}, {"frequency_cm-1": 300, "symmetry": "Bg", "relative_intensity": null, "raman_active": true, "kinetic_energy": "O 92%"}, {"frequency_cm-1": 311, "symmetry": "Au (∥ b)", "relative_intensity": 7, "raman_active": false, "kinetic_energy": "Ru 49%, O 41%"}, {"frequency_cm-1": 325, "symmetry": "Au (∥ b)", "relative_intensity": 0, "raman_active": false, "kinetic_energy": "O 88%"}, {"frequency_cm-1": 329, "symmetry": "Ag", "relative_intensity": null, "raman_active": true, "kinetic_energy": "O 85%, P 15%"}, {"frequency_cm-1": 338, "symmetry": "Bu (⊥ b)", "relative_intensity": 2, "raman_active": false, "kinetic_energy": "O 57%, Ru 24%, P 19%"}, {"frequency_cm-1": 344, "symmetry": "Au (∥ b)", "relative_intensity": 2, "raman_active": false, "kinetic_energy": "O 83%"}, {"frequency_cm-1": 355, "symmetry": "Bg", "relative_intensity": null, "raman_active": true, "kinetic_energy": "O 82%, P 18%"}, {"frequency_cm-1": 355, "symmetry": "Ag", "relative_intensity": null, "raman_active": true, "kinetic_energy": "O 83%, P 17%"}, {"frequency_cm-1": 364, "symmetry": "Bu (⊥ b)", "relative_intensity": 0, "raman_active": false, "kinetic_energy": "O 91%"}, {"frequency_cm-1": 384, "symmetry": "Bu (⊥ b)", "relative_intensity": 7, "raman_active": false, "kinetic_energy": "O 72%, Ru 17%"}, {"frequency_cm-1": 397, "symmetry": "Ag", "relative_intensity": null, "raman_active": true, "kinetic_energy": "O 90%"}, {"frequency_cm-1": 400, "symmetry": "Au (∥ b)", "relative_intensity": 0, "raman_active": false, "kinetic_energy": "O 87%"}, {"frequency_cm-1": 409, "symmetry": "Bg", "relative_intensity": null, "raman_active": true, "kinetic_energy": "O 89%"}, {"frequency_cm-1": 421, "symmetry": "Au (∥ b)", "relative_intensity": 3, "raman_active": false, "kinetic_energy": "O 84%"}, {"frequency_cm-1": 425, "symmetry": "Ag", "relative_intensity": null, "raman_active": true, "kinetic_energy": "O 97%"}, {"frequency_cm-1": 432, "symmetry": "Bu (⊥ b)", "relative_intensity": 0, "raman_active": false, "kinetic_energy": "O 77%, P 17%"}, {"frequency_cm-1": 449, "symmetry": "Au (∥ b)", "relative_intensity": 15, "raman_active": false, "kinetic_energy": "O 89%"}, {"frequency_cm-1": 460, "symmetry": "Bu (⊥ b)", "relative_intensity": 20, "raman_active": false, "kinetic_energy": "O 70%, P 25%"}, {"frequency_cm-1": 464, "symmetry": "Bg", "relative_intensity": null, "raman_active": true, "kinetic_energy": "O 56%, P 44%"}, {"frequency_cm-1": 483, "symmetry": "Au (∥ b)", "relative_intensity": 11, "raman_active": false, "kinetic_energy": "O 66%, P 24%"}, {"frequency_cm-1": 496, "symmetry": "Ag", "relative_intensity": null, "raman_active": true, "kinetic_energy": "O 65%, P 35%"}, {"frequency_cm-1": 530, "symmetry": "Bu (⊥ b)", "relative_intensity": 19, "raman_active": false, "kinetic_energy": "O 61%, P 34%"}, {"frequency_cm-1": 533, "symmetry": "Bg", "relative_intensity": null, "raman_active": true, "kinetic_energy": "O 67%, P 33%"}, {"frequency_cm-1": 553, "symmetry": "Au (∥ b)", "relative_intensity": 0, "raman_active": false, "kinetic_energy": "O 60%, P 31%"}, {"frequency_cm-1": 559, "symmetry": "Bu (⊥ b)", "relative_intensity": 2, "raman_active": false, "kinetic_energy": "O 69%, P 22%"}, {"frequency_cm-1": 561, "symmetry": "Bg", "relative_intensity": null, "raman_active": true, "kinetic_energy": "O 65%, P 35%"}, {"frequency_cm-1": 583, "symmetry": "Bu (⊥ b)", "relative_intensity": 9, "raman_active": false, "kinetic_energy": "O 61%, P 29%"}, {"frequency_cm-1": 586, "symmetry": "Ag", "relative_intensity": null, "raman_active": true, "kinetic_energy": "O 81%, P 19%"}, {"frequency_cm-1": 613, "symmetry": "Au (∥ b)", "relative_intensity": 0, "raman_active": false, "kinetic_energy": "O 76%, P 16%"}, {"frequency_cm-1": 647, "symmetry": "Ag", "relative_intensity": null, "raman_active": true, "kinetic_energy": "P 57%, O 43%"}, {"frequency_cm-1": 674, "symmetry": "Au (∥ b)", "relative_intensity": 6, "raman_active": false, "kinetic_energy": "P 59%, O 38%"}, {"frequency_cm-1": 696, "symmetry": "Bg", "relative_intensity": null, "raman_active": true, "kinetic_energy": "P 57%, O 43%"}, {"frequency_cm-1": 715, "symmetry": "Ag", "relative_intensity": null, "raman_active": true, "kinetic_energy": "P 82%, O 18%"}, {"frequency_cm-1": 746, "symmetry": "Bu (⊥ b)", "relative_intensity": 6, "raman_active": false, "kinetic_energy": "P 67%, O 32%"}, {"frequency_cm-1": 777, "symmetry": "Bg", "relative_intensity": null, "raman_active": true, "kinetic_energy": "P 80%, O 20%"}, {"frequency_cm-1": 979, "symmetry": "Bu (⊥ b)", "relative_intensity": 38, "raman_active": false, "kinetic_energy": "O 87%", "motion": "stretches P–O"}, {"frequency_cm-1": 1012, "symmetry": "Au (∥ b)", "relative_intensity": 100, "raman_active": false, "kinetic_energy": "O 78%, P 22%", "motion": "stretches P–O"}, {"frequency_cm-1": 1041, "symmetry": "Bg", "relative_intensity": null, "raman_active": true, "kinetic_energy": "O 81%, P 19%", "motion": "stretches P–O"}, {"frequency_cm-1": 1044, "symmetry": "Au (∥ b)", "relative_intensity": 20, "raman_active": false, "kinetic_energy": "O 78%, P 22%", "motion": "stretches P–O"}, {"frequency_cm-1": 1052, "symmetry": "Ag", "relative_intensity": null, "raman_active": true, "kinetic_energy": "O 72%, P 28%", "motion": "stretches P–O"}, {"frequency_cm-1": 1056, "symmetry": "Bu (⊥ b)", "relative_intensity": 78, "raman_active": false, "kinetic_energy": "O 72%, P 28%", "motion": "stretches P–O"}, {"frequency_cm-1": 1138, "symmetry": "Ag", "relative_intensity": null, "raman_active": true, "kinetic_energy": "O 92%", "motion": "stretches P–O"}, {"frequency_cm-1": 1148, "symmetry": "Au (∥ b)", "relative_intensity": 9, "raman_active": false, "kinetic_energy": "O 84%, P 16%", "motion": "stretches P–O"}, {"frequency_cm-1": 1148, "symmetry": "Bg", "relative_intensity": null, "raman_active": true, "kinetic_energy": "O 73%, P 27%", "motion": "stretches P–O"}, {"frequency_cm-1": 1154, "symmetry": "Bu (⊥ b)", "relative_intensity": 39, "raman_active": false, "kinetic_energy": "O 88%", "motion": "stretches P–O"}, {"frequency_cm-1": 1165, "symmetry": "Au (∥ b)", "relative_intensity": 10, "raman_active": false, "kinetic_energy": "O 86%", "motion": "stretches P–O"}, {"frequency_cm-1": 1175, "symmetry": "Bu (⊥ b)", "relative_intensity": 84, "raman_active": false, "kinetic_energy": "O 58%, P 42%", "motion": "stretches P–O"}, {"frequency_cm-1": 1181, "symmetry": "Ag", "relative_intensity": null, "raman_active": true, "kinetic_energy": "O 75%, P 25%", "motion": "stretches P–O"}, {"frequency_cm-1": 1183, "symmetry": "Bu (⊥ b)", "relative_intensity": 46, "raman_active": false, "kinetic_energy": "O 63%, P 37%", "motion": "stretches P–O"}, {"frequency_cm-1": 1189, "symmetry": "Bg", "relative_intensity": null, "raman_active": true, "kinetic_energy": "O 64%, P 36%", "motion": "stretches P–O"}, {"frequency_cm-1": 1194, "symmetry": "Au (∥ b)", "relative_intensity": 16, "raman_active": false, "kinetic_energy": "O 59%, P 41%", "motion": "stretches P–O"}, {"frequency_cm-1": 1210, "symmetry": "Ag", "relative_intensity": null, "raman_active": true, "kinetic_energy": "O 58%, P 42%", "motion": "stretches P–O"}, {"frequency_cm-1": 1287, "symmetry": "Bg", "relative_intensity": null, "raman_active": true, "kinetic_energy": "O 60%, P 40%", "motion": "stretches P–O"}]}}, "structure": {"cell": {"a": 13.214, "b": 6.513, "c": 9.399, "beta": 126.77}, "sites": [["Ru", "4c", 0.25, 0.25, 0], ["P", "4e", 0, 0.4512, 0.25], ["P", "8f", 0.1141, 0.0947, 0.1809], ["O", "4a", 0, 0, 0], ["O", "8f", 0.0574, 0.3095, 0.1791], ["O", "8f", 0.0999, 0.4304, 0.9105], ["O", "8f", 0.1358, 0.0244, 0.8333], ["O", "8f", 0.2259, 0.1272, 0.1816]], "relaxed_in": "r²SCAN", "starting_structure": "a calculated one from the Materials Project"}, "ground_state": {"method": "r²SCAN", "program": "dft", "energy_above_hull_meV_per_atom": 16, "magnetic_order": "antiferromagnetic"}, "notes_on_the_results": {"notes": ["The second strongest line, at 1175 cm⁻¹, is 84% as strong as the strongest, so a small error could make them change places. No line or strength counts as a value, since the structure is unstable.", "The Born charges, as means over directions and each element's atoms, are 3.41 for Ru, 4.33 for P and −1.82 for O. A line's dipole needn't follow from the mean Born charges, since their principal values run from −4.20 to −0.80 for O.", "An imaginary frequency means that in r²SCAN the crystal would distort along that vibration. Moving the atoms along the vibration at 49i cm⁻¹ would lower the space group to Cc.", "The remaining notes are on the crystal's structure and ground state.", "The crystal lies 16 meV per atom above another structure of this formula, one from the Materials Project in space group P-1.", "Without a U, the gap in r²SCAN of a compound with moments on an open d shell can be several times too narrow.", "The ground state leaves out spin–orbit coupling, which is strong on Ru, and can change or remove the moments, and with them the order and any gap."]}, "run_times": {"this_property": ["r²SCAN finite-difference Γ-point phonons with their ground state (52 atoms, 36 k-points, spin-polarised): 41 min on 16 vCPUs (AMD EPYC).", "r²SCAN single point with Berry-phase polarisation, 40 runs (52 atoms, 96 k-points, spin-polarised): 46 s to 8.8 min each on 16 vCPUs, summing to 2.4 h.", "HSE06 single point (52 atoms, 18 k-points, spin-polarised): 2.4 min on 16 vCPUs (AMD EPYC).", "HSE06 DFPT permittivity and Born charges with their ground state (52 atoms, 18 k-points, further k-points of its own for the field's response, spin-polarised): 17 min on 32 vCPUs (AMD EPYC).", "Together these used 59 vCPU-hours."]}}